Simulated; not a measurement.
{"formula": "ZrO2", "space_group": "Pca2_1", "property": "point defect", "of": {"defect": "Cr on Zr's site"}, "method": {"name": "HSE06 supercell at one k-point, with the atoms relaxed from where r²SCAN left them after a search in PBEsol, and corrected for its size, with r²SCAN's changes of energy in a larger supercell of 192 atoms", "program": "VASP 6.6.1, with our DFT code for the band gap and the permittivities, and pydefect 0.10.1 for the correction", "known_error": "Twelve levels of V to Ni in five semiconductors, none an oxide or halide, lay 0.2 eV too near the valence band on average and up to 0.75; those tests had no larger supercell and no relaxation in the hybrid. This method failed a later check on 3d metals on a host atom's site, though it would have passed without the cases in Ge. It missed 10 of 29 measured levels, and we allowed at most a fifth. With each missed one put at a band edge, it was off by 22% of the gap on average, and a guess of mid-gap by 22%. That leaves out 16 more, which it hadn't settled or hadn't been run for. Of the 14 in hosts other than Ge it missed 1, and was off by 9%, against that guess's 22%."}, "notes": ["Charges from +2 to −4 were calculated, in a supercell of 96 atoms whose images lie 10.6 Å apart. There, at one mean-value k-point, away from Γ, VASP relaxed 89 defect structures with PBEsol, and then, with r²SCAN, the best at each charge that the defect held. A relaxation stops, often at its first step in the second functional, once it is predicted to gain under 4 meV more in the first or 8 meV in the second, and that gain is counted. One that runs out of steps may have up to 50 meV left. The size correction (after Kumagai and Oba) uses a static permittivity of 22 to 28 by axis.", "Only the nearest neighbours are listed, so longer bonds may be left out.", "The remaining notes are on the crystal's structure and ground state.", "The gap in r²SCAN is typically 20 to 30% too narrow, by our tests."], "caution": "Some of these results are doubtful; see the notes after them.", "structure": {"cell": {"a": 5.287, "b": 5.073, "c": 5.098}, "sites": [["Zr", "4a", 0.0306, 0.2336, 0], ["O", "4a", 0.1342, 0.4323, 0.3582], ["O", "4a", 0.2294, 0.9637, 0.7512]], "relaxed_in": "r²SCAN", "starting_structure": "a calculated one from the Materials Project"}, "values": {"host_band_gap_eV": 5.51, "stable_charges": [2, 1, 0, -1, -2], "transition_levels": [{"charges": "+2/+1", "above_valence_band_eV": 0.41, "below_conduction_band_eV": 5.1}, {"charges": "+1/0", "above_valence_band_eV": 1.12, "below_conduction_band_eV": 4.38}, {"charges": "0/-1", "above_valence_band_eV": 1.69, "below_conduction_band_eV": 3.82}, {"charges": "-1/-2", "above_valence_band_eV": 4.18, "below_conduction_band_eV": 1.32}], "capture_of_a_carrier": {"charge_before": 0, "captures": "electron", "zero_phonon_line_eV": 3.82, "relaxation_energy_eV": 1.38, "mean_phonon_energy_meV": 76, "huang_rhys_factor": 18.3, "classical_barrier_to_nonradiative_capture_eV": 1.07, "emission_peak_if_radiative_eV": 2.43, "emission_width_at_300_K_eV": 0.8}}, "ground_state": {"method": "r²SCAN", "program": "our DFT code", "energy_above_hull_meV_per_atom": 17, "magnetic_order": "none"}, "notes_on_the_results": {"notes": ["VASP then relaxed the perfect cell and nine of the defect's structures in HSE06, on the same lattice. The perfect cell's atoms moved by up to 0.02 Å, which gained 0.04 eV, and the defect's structures were given the same moves beforehand. The valence-band top is the perfect cell's highest level, moved by r²SCAN's step from its k-point to the true top. The gap of 5.51 eV is HSE06's by our DFT code on r²SCAN's structure, plus the 0.01 eV by which relaxing widened it at the cell's k-point.", "With r²SCAN, VASP also relaxed the states that are stable or nearly so in a larger supercell, of 192 atoms whose images lie 14.4 Å apart, and corrected them likewise. That changed their energies by +0.11 eV at +2, +0.02 eV at +1, 0.00 eV at 0, +0.01 eV at −1 and +0.04 eV at −2. HSE06 wasn't run in that cell, and its energies at those charges are given the same changes.", "As the Fermi level rises through the gap, the defect's charge goes from +2 to +1, then 0, then −1, then −2. (+2/+1) lies 0.41 eV above the valence-band top and 5.10 eV below the conduction-band bottom. (+1/0) lies 1.12 eV above the valence-band top and 4.38 eV below the conduction-band bottom. (0/−1) lies 1.69 eV above the valence-band top and 3.82 eV below the conduction-band bottom. (−1/−2) lies 4.18 eV above the valence-band top and 1.32 eV below the conduction-band bottom.", "Counting from the valence-band top, the study from r²SCAN's energies, in HSE06's gap of 5.50 eV on r²SCAN's structure, has (+2/+1) at 0.96 eV; (+1/0) at 1.52 eV; (0/−1) at 2.08 eV; (−1/−2) at 4.44 eV.", "At a charge of +2, it has 6 O at 1.59 to 2.22 Å, where Zr had 7 O at 2.04 to 2.29 Å (of which 1 O is now 2.97 Å away). At a charge of +1, with one unpaired electron and 81% of the atoms' spin on one Cr, it has 6 O at 1.60 to 2.12 Å, where Zr had 7 O at 2.04 to 2.29 Å (of which 1 O is now 2.98 Å away), and lies 0.3 Å off the site. At a charge of 0, with two unpaired electrons and 91% of the atoms' spin on one Cr, it has 6 O at 1.78 to 2.15 Å, where Zr had 7 O at 2.04 to 2.29 Å (of which 1 O is now 2.88 Å away), and lies 0.3 Å off the site. At a charge of −1, with three unpaired electrons and 97% of the atoms' spin on one Cr, it has 6 O at 1.94 to 2.19 Å, where Zr had 7 O at 2.04 to 2.29 Å (of which 1 O is now 2.85 Å away), and lies 0.3 Å off the site. At a charge of −2, with four unpaired electrons and 96% of the atoms' spin on one Cr, it has 5 O at 2.05 to 2.28 Å, where Zr had 7 O at 2.04 to 2.29 Å (of which 2 O are now 2.51 to 2.69 Å away).", "The defect's own relaxation in HSE06 gained 0.09 eV at +2, 0.08 eV at +1, 0.02 eV at 0, 0.01 eV at −1, 0.02 eV at −2, 0.05 eV at −3 and 0.19 eV at −4.", "At a charge of 0 the defect can capture an electron from the conduction-band bottom, which frees 3.82 eV. The atoms then move, by 2.3 amu^½ Å in mass-weighted distance, and give 1.38 eV to phonons, so the emission peaks at 2.43 eV. Of that relaxation, 0.33 eV is the correction for the cell's size, mostly for the ions' polarisation beyond it. The motion and its forces are only those within the cell. By the forces that set off that motion, the phonons' mean energy is 76 meV, and so the Huang–Rhys factor is 18. That makes the band 0.76 eV wide at half its height in the cold, and 0.80 eV at 300 K. The two states' parabolas cross 1.1 eV up, which is the classical barrier to capture without light. Any error in HSE06's gap passes into these energies. Stiff modes rule the phonons' mean energy, so the Huang–Rhys factor is a lower bound. This isn't the light of a transition within Cr's own d or f shells, which wasn't calculated. In our one test, HSE06 put the emission of C in GaN 0.6 eV too low.", "At a charge of 0 and −2 at least one starting structure didn't settle, or rearranged the whole cell, and is left out. Where Cr has a partly filled d or f shell, its levels are less sure, since its starting structures and spins come from semilocal functionals, and a hybrid too can misplace such a shell.", "HSE06 often makes so wide a gap too narrow, by a few tenths of an eV or, in the widest, by over 2 eV, so levels may lie further from one edge or both than is given, and one just inside the true gap may be missed.", "The functionals r²SCAN and HSE06 agree that this defect can turn positive (a donor level) or negative (an acceptor level), and that it is stable at a charge of +2, +1, 0, −1 and −2. A level counts here however deep it is, and needn't dope the crystal. The defect has no settled list of charges in DD-RSH-CAM. Of the levels that can be compared, (+2/+1) differs most: r²SCAN and HSE06 put it 17% and 7% of the way up their gaps, and differ by 10% of the gap. Levels that aren't settled in DD-RSH-CAM are left out of this comparison, and the functionals may differ more on those. These results aren't independent: each hybrid starts from r²SCAN's structures and spins and tries no other charge, and r²SCAN takes HSE06's band edges.", "Across a series of dopants on Zr's site in this crystal, r²SCAN, HSE06 and DD-RSH-CAM agree on the trend of the levels that all three give as values. Among 12 dopants, 24 pairs of those levels have the same charges and lie at least 5% of the gap apart in some functional, and all three put 24 of these pairs in the same order. That leaves out any level that one of them doesn't settle, on which they may agree less. On whether a dopant can turn positive, negative, both or neither anywhere in the gap, they agree for 9 of the 10 whose stable charges all three give.", "The remaining notes are on the crystal's structure and ground state.", "The crystal lies 17 meV per atom above another structure of this formula, a measured one (COD 2300296) in space group P2_1/c."]}, "run_times": {"this_property": ["Our DFT code, r²SCAN single point (12 atoms, 72 k-points): 4 s on 4 vCPUs (AMD EPYC).", "Our DFT code, HSE06 single point with band energies (12 atoms, 36 k-points, bands at 8 k-points): 55 s on 16 vCPUs (Intel Xeon).", "Our DFT code, r²SCAN single point with band energies (12 atoms, 128 k-points, bands at 4 k-points): 6 s on 4 vCPUs (AMD EPYC).", "Our DFT code, r²SCAN DFPT Γ-point phonons, permittivity and Born charges with their ground state (12 atoms, 72 k-points, further k-points of its own for the field's response): 13 s on 16 vCPUs (AMD EPYC).", "pydefect, finite-size charge corrections, 77 runs: 2 to 5 s each on 4 vCPUs, summing to 3.9 min.", "Its runs, timed or not, include those on the perfect crystal, and the semilocal search for the defect's structures."]}}